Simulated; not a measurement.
{"case": "Cu as an interstitial at the interface of C49-TiSi₂(021) on Si(110)", "method": "The results below are calculated by density functional theory, and not measured. Each follows the name of its functional. The learned potential PET-MAD relaxed 262 starting structures. From its lowest, the roomiest holes, forms found in other regions and displacements of the best, r²SCAN in our DFT code (PAW, 500 eV, Gaussian smearing of 0.1 eV) relaxed 34 to 0.02 eV/Å on a shifted 3×3 k-mesh, and gave the listed sites' values on 5×5. The slab has a dipole correction. Its two ends are held, at the distance that PET-MAD's relaxation or else the clean cell gave, unless r²SCAN's stress across it was over 0.3 GPa and so reset that. HSE06, also in our DFT code, ran on the whole cell at r²SCAN's structures. Its value is its difference from r²SCAN on 3×3, added to r²SCAN's. Taking that on 2×2 instead moves the energies and shifts that are given by up to 0.01 eV. For 4 of HSE06's sites our DFT code warned that a state with a gap or unpaired electrons might lie lower, which wasn't pursued. Band edges are the bulk crystal's in the same functional, placed in the cell by the potential at its atoms. For the lower density, only each region's lowest site, and any undistorted rival of a distorted one, were relaxed again by r²SCAN in a wider cell, with spin where they had it and values on 2×3. The meshes leave a change of under about 0.03 eV between the densities unresolved. A site has spin only where a moment is given. Nothing has spin–orbit coupling.", "check_against_measurements": "This method failed its check against measurements: r²SCAN missed 14 segregation and partition energies at silicides and germanides by 0.46 eV (root mean square), against 0.28 eV for guessing zero, though nearly all of those rest on one study each and about half weren't at equilibrium. Its shifts at the lowest site missed 22 measured changes in the effective barrier, mostly at unknown densities of dopant, by 0.26 eV, against 0.29 eV for guessing no change, and had the right sign for only 11 of the 15 that were 0.1 eV or more. No measurement tested the segregation energy from the semiconductor's interior, which site is lowest, the barriers themselves, or any value in HSE06 or at the lower density.", "numerical_checks": "In 24 cases at contacts, r²SCAN single points in VASP came within 0.08 eV of our DFT code's for one segregation energy each and any shift, and a finer k-mesh moved those by up to 0.04 eV. A longer search found no lower site for that energy but for a form of Se in Si that only a dense sheet can take. A slab thinner by a fifth moved four dopants' energies at one contact by up to 0.07 eV from the semiconductor's interior and 0.13 eV from the metal's.", "limits": "This is one ordered interface at 0 K, with one dopant atom in each cell. It has no steps, dislocations, vacancies, clusters or second phases, which can dominate a real sample, and nothing tests whether so much of the dopant would dissolve.", "interface": "Calculated figures here are r²SCAN's, unless another method is named. C49-TiSi₂ (space group Cmcm, with a = 3.53, b = 13.52 and c = 3.57 Å before straining) is laid with its (021) face on Si(110), and its [−1 0 0] direction along the semiconductor's [0 0 1]. The semiconductor has r²SCAN's own lattice, and the contact is strained to fit it, by +2.9% along that direction and +0.8% across it. That leaves it under a mean tension of 3.5 GPa, which a relaxed film lacks. That stress lowers a dopant's energy inside the contact by about 0.11 eV for each 5 Å³ that it adds, and does the opposite for one that shrinks the crystal. This orientation was picked because it fits a small cell, and needn't be the one in which a real film grows. The Si ends in a plane of 8 Si. The next plane has 1 Si, and the one over it 3 Si. The bonds from the semiconductor to the contact, up to 1.2 times the sum of the covalent radii, are 12 Si–Ti of 2.58 to 3.14 Å and 5 Si–Si of 2.30 to 2.45 Å. The slab has 29 Å of the semiconductor under 16 Å of the contact. The contact's far face is held on the strained crystal's sites, and is bare. Hydrogen closes every bond of the semiconductor's far face. The learned potential PET-MAD searched over where each crystal ends and how the two lie, with single atoms of Ti and Si added or removed, and r²SCAN relaxed 10 of its lowest structures. The lowest of those was taken. Short anneals with that potential then found no lower arrangement of the same atoms. The search may have missed a lower structure, and kept only abrupt ones, so any mixing or further reaction of the two crystals is left out. The structure wasn't compared with a measured one.", "definitions": "The segregation energy is that of the cell with Cu on the lowest site found at the interface, less that with it on the lowest found in one side's interior, both as an interstitial. It is negative where the dopant prefers the interface, which reaches from about 3.8 Å under the boundary to 3.2 Å over it. The boundary is the height at which Si, below, meets C49-TiSi₂. The energies in sites count from that lowest site at the interface. Every cell is neutral and has one dopant, so in an interior too the dopants form a sheet. Its carriers can pass to the other side, 1 to 2 nm away, so that reference isn't a bulk crystal's at a set Fermi level. The shift is the doped cell's barrier for electrons less the clean cell's, from the electrostatic potential at the deep atoms of each side, so that it includes any band bending in the first 1 to 2 nm. The barrier for holes changes by as much the other way. A barrier lies between the Fermi level and a band edge of bulk Si, and is negative where the Fermi level is in that band. Cu was also tried in place of Si or Ti, with DFT only where the potential put that near the lowest. Sites that replace different atoms are compared at the chemical potentials that the crystals Si and TiSi₂ set.", "warnings": ["In r²SCAN the fit leaves C49-TiSi₂ under a mean tension of 3.5 GPa, which can move a misfitting dopant's energy there by tenths of an eV from a relaxed film's.", "Some of these results are doubtful; see the notes after them."], "dopant_density_in_1e14_per_cm2": 1.19, "segregation_energy_eV": {"from the interior of Si": {"r2SCAN": -1.94, "HSE06": -2.04}, "from the interior of C49-TiSi₂": {"r2SCAN": -1.46, "HSE06": -1.8}}, "electron_barrier_shift_eV": {"r2SCAN": -0.11, "HSE06": -0.12}, "lowest_site_at_the_interface": {"relaxed_in": "r2SCAN", "place": "the interface", "sort": "as an interstitial", "height_over_the_boundary_A": -0.4, "neighbours": "6 Si at 2.44 to 2.60 Å and 2 Ti at 2.54 to 2.99 Å"}, "partition_energy_eV": {"inside C49-TiSi₂ less inside Si": {"r2SCAN": -0.47, "HSE06": -0.24}}, "barriers_eV": {"r2SCAN": {"clean": {"for electrons": 0.41, "for holes": 0.37}, "doped": {"for electrons": 0.3, "for holes": 0.48}}, "HSE06": {"clean": {"for electrons": 0.56, "for holes": 0.59}, "doped": {"for electrons": 0.44, "for holes": 0.71}}}, "at_a_lower_density_in_r2SCAN": {"dopant_density_in_1e14_per_cm2": 0.6, "segregation_energy_eV": {"from the interior of Si": -1.93, "from the interior of C49-TiSi₂": -1.45}, "electron_barrier_shift_eV": -0.05, "neighbours_at_the_interface": "6 Si at 2.45 to 2.60 Å and 2 Ti at 2.54 to 2.97 Å"}, "over_all_sorts_of_site_in_r2SCAN": {"lowest_sort": {"at the interface": "as an interstitial", "inside Si": "as an interstitial", "inside C49-TiSi₂": "in place of Si"}, "segregation_energy_eV": {"from the interior of Si": -1.94, "from the interior of C49-TiSi₂": -0.4}, "electron_barrier_shift_eV": -0.11}, "sites": [{"relaxed_in": "r2SCAN", "place": "the interior of Si", "sort": "as an interstitial", "height_over_the_boundary_A": -16.2, "neighbours": "10 Si at 2.42 to 2.74 Å", "counts_as_the_interface": false, "energy_eV": {"r2SCAN": 1.95}, "raises_the_upper_ends_levels_against_the_lowers_by_eV": {"r2SCAN": 0.42}}, {"relaxed_in": "r2SCAN", "place": "the interior of Si", "sort": "as an interstitial", "height_over_the_boundary_A": -14.2, "neighbours": "10 Si at 2.41 to 2.76 Å", "counts_as_the_interface": false, "energy_eV": {"r2SCAN": 1.94, "HSE06": 2.04}, "raises_the_upper_ends_levels_against_the_lowers_by_eV": {"r2SCAN": 0.41}}, {"relaxed_in": "r2SCAN", "place": "the interface", "sort": "as an interstitial", "height_over_the_boundary_A": -0.7, "neighbours": "6 Si at 2.43 to 2.63 Å and 1 Ti at 2.72 Å", "counts_as_the_interface": true, "energy_eV": {"r2SCAN": 0.35}, "electron_barrier_shift_eV": {"r2SCAN": -0.13}}, {"relaxed_in": "r2SCAN", "place": "the interface", "sort": "as an interstitial", "height_over_the_boundary_A": -0.6, "neighbours": "8 Si at 2.29 to 3.10 Å and 2 Ti at 2.72 to 3.21 Å", "counts_as_the_interface": true, "energy_eV": {"r2SCAN": 0.46}, "electron_barrier_shift_eV": {"r2SCAN": -0.12}}, {"relaxed_in": "r2SCAN", "place": "the interface", "sort": "as an interstitial", "height_over_the_boundary_A": -0.4, "neighbours": "6 Si at 2.44 to 2.60 Å and 2 Ti at 2.54 to 2.99 Å", "counts_as_the_interface": true, "energy_eV": {"r2SCAN": 0.0, "HSE06": 0.0}, "electron_barrier_shift_eV": {"r2SCAN": -0.11, "HSE06": -0.12}}, {"relaxed_in": "r2SCAN", "place": "the interface", "sort": "as an interstitial", "height_over_the_boundary_A": 0.3, "neighbours": "4 Si at 2.32 to 2.75 Å and 4 Ti at 2.65 to 3.06 Å", "counts_as_the_interface": true, "energy_eV": {"r2SCAN": 0.01, "HSE06": 0.03}, "electron_barrier_shift_eV": {"r2SCAN": -0.06, "HSE06": -0.05}}, {"relaxed_in": "r2SCAN", "place": "the interior of C49-TiSi₂", "sort": "in place of Si", "height_over_the_boundary_A": 8.6, "neighbours": "4 Si at 2.46 to 2.48 Å and 4 Ti at 2.72 to 2.78 Å", "replaces_atom": 198, "counts_as_the_interface": false, "energy_eV": {"r2SCAN": 0.4}}, {"relaxed_in": "r2SCAN", "place": "the interior of C49-TiSi₂", "sort": "as an interstitial", "height_over_the_boundary_A": 9.0, "neighbours": "5 Si at 2.18 to 2.22 Å and 5 Ti at 2.77 to 2.86 Å", "counts_as_the_interface": false, "energy_eV": {"r2SCAN": 1.48}}, {"relaxed_in": "r2SCAN", "place": "the interior of C49-TiSi₂", "sort": "as an interstitial", "height_over_the_boundary_A": 9.8, "neighbours": "5 Si at 2.18 to 2.23 Å and 5 Ti at 2.79 to 2.85 Å", "counts_as_the_interface": false, "energy_eV": {"r2SCAN": 1.46, "HSE06": 1.8}}], "change_in_an_electrons_potential_energy": {"about": "In r²SCAN, with the dopant on that lowest site: the median over the other atoms in slices of 4 Å, against the deep atoms of Si.", "height_over_the_boundary_A": [-30, -27, -22, -17, -13, -9, -6, -2, 2, 6, 10, 14, 16], "eV": [0.0, 0.0, 0.0, 0.0, 0.0, 0.0, 0.0, 0.02, 0.1, 0.11, 0.11, 0.11, 0.11]}, "structures": {"about": "Cartesian positions in Å, both relaxed in r²SCAN. The doped one has the lowest site at the interface, and began from PET-MAD's relaxed structure. Atoms count from 1.", "cell": [[7.6993, 5.4442, 0.0], [-7.6993, 5.4442, 0.0], [0.0, 0.0, 60.3723]], "boundary_z": 37.36, "held_atoms": [1, 2, 3, 4, 13, 14, 15, 16, 25, 26, 27, 28, 37, 38, 39, 40, 49, 50, 51, 52, 53, 54, 55, 56, 190, 191, 193, 194, 208, 209, 211, 212, 226, 227, 229, 230], "clean": ["Si -1.937 8.172 7.717", "Si -3.861 4.068 7.717", "Si 7.688 5.440 9.626", "Si -1.936 6.799 9.626", "Si 1.914 2.717 11.548", "Si -0.011 9.523 11.548", "Si 3.839 5.439 13.472", "Si 1.914 1.356 13.472", "Si -1.936 2.718 15.397", "Si 3.839 4.078 15.397", "Si -0.010 5.439 17.322", "Si 5.764 6.801 17.322", "Si 1.913 2.728 7.717", "Si -0.012 9.512 7.717", "Si 3.838 5.440 9.626", "Si 1.913 1.355 9.626", "Si -1.936 2.718 11.548", "Si 3.838 4.078 11.548", "Si -0.011 5.439 13.473", "Si 5.763 6.801 13.472", "Si 1.914 8.162 15.396", "Si -0.011 4.079 15.397", "Si -3.860 5.440 17.321", "Si 1.914 6.800 17.321", "Si 1.913 8.172 7.717", "Si -0.012 4.067 7.717", "Si -3.861 5.440 9.626", "Si 1.913 6.799 9.626", "Si -1.936 8.162 11.548", "Si -3.861 4.078 11.548", "Si 7.688 5.439 13.471", "Si -1.936 6.801 13.472", "Si 1.914 2.718 15.397", "Si -0.011 9.523 15.396", "Si 3.839 5.439 17.322", "Si 1.914 1.357 17.322", "Si -1.937 2.728 7.717", "Si 3.838 4.068 7.717", "Si -0.011 5.440 9.626", "Si 5.763 6.800 9.626", "Si 1.914 8.162 11.548", "Si -0.011 4.078 11.548", "Si -3.861 5.439 13.472", "Si 1.914 6.801 13.472", "Si -1.935 8.162 15.397", "Si -3.860 4.079 15.397", "Si 7.689 5.440 17.320", "Si -1.935 6.801 17.322", "H -1.936 7.305 6.500", "H -3.862 4.935 6.500", "H 1.913 1.861 6.501", "H -0.012 10.379 6.500", "H 1.913 7.305 6.500", "H -0.012 4.935 6.501", "H -1.936 1.861 6.501", "H 3.838 4.935 6.501", "Si 1.914 8.162 19.245", "Si -0.010 4.079 19.248", "Si -3.860 5.440 21.171", "Si 1.915 6.800 21.169", "Si -1.934 8.161 23.096", "Si -3.860 4.079 23.096", "Si 7.689 5.441 25.011", "Si -1.935 6.800 25.022", "Si 1.916 2.719 26.953", "Si -0.009 9.522 26.929", "Si 3.842 5.436 28.877", "Si 1.915 1.363 28.883", "Si -1.944 2.722 30.797", "Si 3.851 4.063 30.800", "Si -1.935 8.162 19.246", "Si -3.860 4.079 19.246", "Si 7.689 5.440 21.167", "Si -1.935 6.800 21.171", "Si 1.915 2.718 23.099", "Si -0.010 9.523 23.089", "Si 3.841 5.439 25.023", "Si 1.915 1.358 25.025", "Si -1.938 2.720 26.947", "Si 3.841 4.078 26.949", "Si -0.011 5.435 28.881", "Si 5.762 6.803 28.871", "Si 1.909 8.163 30.771", "Si -0.017 4.080 30.818", "Si -1.935 2.718 19.246", "Si 3.840 4.079 19.247", "Si -0.010 5.439 21.173", "Si 5.764 6.801 21.171", "Si 1.915 8.162 23.092", "Si -0.010 4.079 23.099", "Si -3.861 5.440 25.021", "Si 1.915 6.799 25.016", "Si -1.934 8.160 26.947", "Si -3.862 4.082 26.947", "Si 7.690 5.448 28.841", "Si -1.933 6.797 28.873", "Si 1.913 2.721 30.821", "Si -0.007 9.532 30.751", "Si 1.915 2.718 19.247", "Si -0.010 9.523 19.244", "Si 3.840 5.439 21.172", "Si 1.915 1.357 21.173", "Si -1.935 2.718 23.096", "Si 3.840 4.078 23.097", "Si -0.010 5.439 25.026", "Si 5.764 6.802 25.021", "Si 1.916 8.160 26.937", "Si -0.010 4.077 26.953", "Si -3.863 5.441 28.875", "Si 1.915 6.795 28.858", "Si -1.920 8.156 30.798", "Si -3.868 4.080 30.800", "Si -0.016 5.416 32.767", "Si -1.931 1.365 32.726", "Si 1.970 8.216 34.485", "Si 0.027 4.072 34.738", "Si -3.828 5.177 36.768", "Si 1.849 7.325 36.621", "Si -3.853 5.446 32.722", "Si 1.914 6.763 32.666", "Si -2.017 8.195 34.639", "Si -3.829 4.114 34.658", "Si 0.054 10.661 36.359", "Si -2.172 6.932 36.632", "Si -0.839 9.582 38.281", "Si 3.836 5.439 32.712", "Si 1.926 1.373 32.760", "Si -1.928 2.738 34.653", "Si 3.776 4.157 34.702", "Si 0.058 5.795 36.368", "Si -1.783 1.261 36.507", "Si -0.927 5.861 38.452", "Si -0.009 0.020 32.652", "Si -1.951 6.802 32.733", "Si 1.923 2.638 34.775", "Si -0.028 9.418 34.446", "Si 3.695 5.748 36.577", "Si -5.761 6.617 36.711", "Si -0.884 2.389 38.343", "Si 3.460 3.811 37.837", "Ti -5.907 4.203 38.712", "Ti -2.708 4.162 39.197", "Si 3.177 4.163 40.140", "Si -0.045 4.115 39.810", "Ti -4.298 4.145 41.910", "Ti -1.010 4.147 42.243", "Si 5.409 4.145 40.952", "Si 4.766 4.153 43.231", "Si 1.624 4.154 42.867", "Si 0.838 9.595 41.258", "Si -0.685 9.585 44.054", "Si -5.241 4.147 44.416", "Ti 1.734 5.842 38.792", "Ti 5.031 5.885 39.145", "Si -4.489 6.006 39.908", "Si -0.051 0.528 39.714", "Ti 3.397 5.990 41.942", "Ti 6.713 5.953 42.242", "Si -2.392 5.982 40.961", "Si -2.950 5.960 43.251", "Si -6.068 5.946 42.853", "Si 0.809 5.967 41.312", "Si -0.700 5.972 44.057", "Si 2.452 5.966 44.427", "Ti 1.697 2.385 38.980", "Ti -2.565 7.814 39.154", "Si 3.210 7.746 39.802", "Si 0.053 7.771 39.653", "Ti -4.312 7.763 41.951", "Ti -0.957 7.783 42.200", "Si -2.394 2.307 40.921", "Si -2.949 2.338 43.232", "Si 1.637 7.789 42.833", "Si 0.769 2.312 41.362", "Si -0.705 2.331 44.064", "Si 2.441 2.332 44.429", "Ti -2.641 4.148 45.071", "Ti 0.670 4.152 45.345", "Si -1.275 9.592 46.350", "Si 3.281 4.152 45.997", "Ti -0.986 4.150 48.174", "Ti 2.315 4.150 48.453", "Si 0.960 9.592 47.187", "Si 0.353 9.594 49.489", "Si 4.948 4.151 49.139", "Si -3.594 4.150 47.578", "Ti 0.708 4.150 51.285", "Ti 3.945 4.150 51.566", "Si -5.113 4.150 50.340", "Si -5.576 4.150 52.676", "Si -1.013 9.594 52.303", "Si -1.942 4.149 50.745", "Si -3.331 4.150 53.500", "Si -0.195 4.150 53.872", "Ti 5.056 5.967 45.069", "Ti 0.673 0.514 45.343", "Si -1.281 5.969 46.355", "Si -4.418 5.962 45.999", "Ti 6.713 5.965 48.174", "Ti -5.383 5.964 48.455", "Si 0.956 5.967 47.187", "Si 0.351 5.966 49.490", "Si -2.754 5.965 49.140", "Si 4.107 5.963 47.577", "Ti 0.708 0.521 51.285", "Ti -3.752 5.963 51.568", "Si 2.586 5.966 50.338", "Si 2.124 5.965 52.676", "Si -1.013 5.965 52.303", "Si 5.756 5.965 50.746", "Si 4.368 5.965 53.500", "Si -0.195 0.521 53.872", "Ti -2.647 7.779 45.061", "Ti 0.677 7.780 45.339", "Si -1.287 2.333 46.361", "Si 3.283 7.781 45.998", "Ti -0.986 7.781 48.173", "Ti 2.317 7.780 48.454", "Si 0.953 2.332 47.187", "Si 0.351 2.336 49.490", "Si -2.751 2.336 49.141", "Si -3.595 7.779 47.579", "Ti 0.707 7.780 51.285", "Ti 3.947 7.779 51.566", "Si 2.587 2.335 50.339", "Si 2.124 2.336 52.676", "Si -1.013 2.336 52.303", "Si -1.943 7.779 50.749", "Si -3.331 7.780 53.500", "Si -0.195 7.780 53.872"], "doped": ["Si -1.937 8.172 7.713", "Si -3.861 4.068 7.713", "Si 7.688 5.440 9.621", "Si -1.936 6.799 9.622", "Si 1.915 2.717 11.543", "Si -0.010 9.521 11.542", "Si 3.842 5.438 13.466", "Si 1.917 1.354 13.466", "Si -1.931 2.715 15.390", "Si 3.843 4.075 15.389", "Si -0.005 5.436 17.314", "Si 5.769 6.797 17.313", "Si 1.913 2.728 7.713", "Si -0.012 9.512 7.713", "Si 3.838 5.440 9.622", "Si 1.913 1.355 9.622", "Si -1.934 2.717 11.543", "Si 3.840 4.077 11.543", "Si -0.008 5.438 13.467", "Si 5.766 6.798 13.466", "Si 1.918 8.159 15.389", "Si -0.007 4.075 15.390", "Si -3.855 5.436 17.313", "Si 1.920 6.796 17.312", "Si 1.913 8.172 7.713", "Si -0.012 4.067 7.713", "Si -3.861 5.440 9.622", "Si 1.913 6.799 9.622", "Si -1.934 8.161 11.543", "Si -3.859 4.077 11.543", "Si 7.691 5.438 13.465", "Si -1.933 6.798 13.466", "Si 1.918 2.715 15.390", "Si -0.006 9.520 15.388", "Si 3.845 5.436 17.313", "Si 1.920 1.353 17.314", "Si -1.937 2.728 7.713", "Si 3.838 4.068 7.713", "Si -0.011 5.440 9.622", "Si 5.763 6.800 9.622", "Si 1.915 8.161 11.543", "Si -0.009 4.077 11.543", "Si -3.858 5.438 13.466", "Si 1.917 6.798 13.466", "Si -1.931 8.159 15.390", "Si -3.856 4.076 15.389", "Si 7.694 5.436 17.311", "Si -1.930 6.797 17.313", "H -1.936 7.305 6.496", "H -3.862 4.935 6.496", "H 1.913 1.861 6.496", "H -0.012 10.379 6.496", "H 1.913 7.305 6.496", "H -0.012 4.935 6.497", "H -1.936 1.861 6.496", "H 3.838 4.935 6.496", "Si 1.921 8.157 19.236", "Si -0.004 4.074 19.238", "Si -3.852 5.434 21.161", "Si 1.923 6.795 21.159", "Si -1.925 8.155 23.085", "Si -3.851 4.072 23.085", "Si 7.699 5.434 24.998", "Si -1.924 6.792 25.010", "Si 1.928 2.711 26.938", "Si 0.002 9.513 26.915", "Si 3.855 5.427 28.859", "Si 1.926 1.353 28.865", "Si -1.929 2.716 30.779", "Si 3.865 4.050 30.776", "Si -1.928 8.157 19.237", "Si -3.853 4.074 19.237", "Si 7.697 5.435 21.156", "Si -1.927 6.795 21.161", "Si 1.924 2.712 23.087", "Si -0.001 9.516 23.077", "Si 3.851 5.432 25.008", "Si 1.925 1.350 25.012", "Si -1.926 2.713 26.933", "Si 3.853 4.070 26.932", "Si 0.003 5.428 28.871", "Si 5.775 6.795 28.855", "Si 1.922 8.154 30.760", "Si -0.003 4.073 30.809", "Si -1.929 2.713 19.237", "Si 3.846 4.074 19.237", "Si -0.002 5.434 21.163", "Si 5.772 6.796 21.160", "Si 1.924 8.155 23.082", "Si -0.001 4.073 23.089", "Si -3.850 5.433 25.009", "Si 1.926 6.792 25.004", "Si -1.922 8.152 26.935", "Si -3.851 4.074 26.934", "Si 7.701 5.438 28.827", "Si -1.920 6.787 28.860", "Si 1.925 2.712 30.800", "Si 0.005 9.521 30.736", "Si 1.921 2.713 19.238", "Si -0.004 9.518 19.234", "Si 3.848 5.434 21.161", "Si 1.923 1.351 21.162", "Si -1.926 2.712 23.085", "Si 3.850 4.072 23.085", "Si 0.000 5.432 25.015", "Si 5.774 6.795 25.008", "Si 1.927 8.152 26.925", "Si 0.001 4.069 26.942", "Si -3.851 5.433 28.861", "Si 1.928 6.787 28.846", "Si -1.906 8.142 30.786", "Si -3.855 4.072 30.785", "Si 0.009 5.421 32.755", "Si -1.923 1.357 32.701", "Si 1.979 8.208 34.482", "Si 0.015 4.044 34.706", "Si -3.817 5.168 36.769", "Si 1.887 7.340 36.628", "Si -3.835 5.433 32.710", "Si 1.939 6.759 32.659", "Si -1.989 8.176 34.643", "Si -3.827 4.111 34.651", "Si 0.054 10.655 36.356", "Si -2.170 6.912 36.643", "Si -0.848 9.591 38.283", "Si 3.856 5.426 32.682", "Si 1.934 1.348 32.725", "Si -1.939 2.712 34.638", "Si 3.810 4.149 34.666", "Si 0.101 5.785 36.398", "Si -1.789 1.240 36.492", "Si -0.940 5.883 38.484", "Si -0.005 0.005 32.639", "Si -1.936 6.795 32.728", "Si 1.964 2.622 34.730", "Si -0.011 9.414 34.440", "Si 3.711 5.738 36.534", "Si -5.756 6.603 36.693", "Si -0.862 2.469 38.282", "Si 3.449 3.816 37.827", "Ti -5.911 4.215 38.718", "Ti -2.695 4.166 39.204", "Si 3.161 4.159 40.146", "Si -0.032 4.120 39.852", "Ti -4.294 4.146 41.914", "Ti -1.008 4.151 42.259", "Si 5.411 4.151 40.941", "Si 4.770 4.158 43.228", "Si 1.629 4.156 42.875", "Si 0.837 9.608 41.259", "Si -0.681 9.589 44.055", "Si -5.238 4.148 44.422", "Ti 1.703 5.823 38.788", "Ti 5.028 5.889 39.139", "Si -4.475 5.990 39.920", "Si -0.062 0.551 39.696", "Ti 3.401 5.995 41.937", "Ti 6.712 5.958 42.241", "Si -2.380 5.985 40.967", "Si -2.948 5.959 43.257", "Si -6.064 5.945 42.859", "Si 0.810 5.977 41.319", "Si -0.698 5.978 44.063", "Si 2.455 5.970 44.428", "Ti 1.716 2.352 39.039", "Ti -2.579 7.818 39.151", "Si 3.215 7.746 39.775", "Si 0.053 7.786 39.661", "Ti -4.306 7.757 41.963", "Ti -0.958 7.790 42.207", "Si -2.401 2.313 40.923", "Si -2.947 2.338 43.234", "Si 1.638 7.796 42.834", "Si 0.772 2.309 41.391", "Si -0.703 2.330 44.070", "Si 2.443 2.334 44.439", "Ti -2.639 4.148 45.075", "Ti 0.671 4.155 45.347", "Si -1.274 9.594 46.351", "Si 3.283 4.154 45.999", "Ti -0.985 4.150 48.176", "Ti 2.315 4.151 48.455", "Si 0.960 9.593 47.190", "Si 0.352 9.595 49.491", "Si 4.948 4.151 49.141", "Si -3.593 4.150 47.581", "Ti 0.709 4.151 51.286", "Ti 3.944 4.150 51.567", "Si -5.112 4.150 50.341", "Si -5.576 4.150 52.676", "Si -1.013 9.594 52.304", "Si -1.942 4.149 50.748", "Si -3.331 4.150 53.500", "Si -0.195 4.150 53.872", "Ti 5.057 5.968 45.071", "Ti 0.675 0.514 45.347", "Si -1.281 5.971 46.359", "Si -4.416 5.963 46.003", "Ti 6.714 5.965 48.177", "Ti -5.383 5.965 48.457", "Si 0.957 5.970 47.189", "Si 0.352 5.966 49.491", "Si -2.753 5.966 49.142", "Si 4.108 5.965 47.578", "Ti 0.708 0.521 51.286", "Ti -3.752 5.964 51.569", "Si 2.587 5.967 50.339", "Si 2.124 5.965 52.676", "Si -1.013 5.965 52.304", "Si 5.757 5.965 50.749", "Si 4.368 5.965 53.500", "Si -0.195 0.521 53.872", "Ti -2.647 7.781 45.064", "Ti 0.679 7.784 45.341", "Si -1.288 2.333 46.364", "Si 3.285 7.781 46.001", "Ti -0.986 7.782 48.176", "Ti 2.318 7.781 48.455", "Si 0.952 2.333 47.190", "Si 0.351 2.336 49.493", "Si -2.751 2.336 49.144", "Si -3.595 7.781 47.581", "Ti 0.707 7.780 51.285", "Ti 3.948 7.779 51.568", "Si 2.587 2.335 50.340", "Si 2.124 2.336 52.676", "Si -1.013 2.336 52.304", "Si -1.943 7.779 50.750", "Si -3.331 7.780 53.500", "Si -0.195 7.780 53.872", "Cu 1.029 3.586 36.928"]}, "notes_on_the_results": {"warnings": ["Inside C49-TiSi₂, r²SCAN puts Cu 1.06 eV lower in place of Si, so the main value from there isn't counted from its lowest site."]}, "run_times": ["r²SCAN relaxation in our DFT code, 33 runs (230 to 231 atoms): 345 to 1,075 s each on 16 vCPUs (AMD EPYC, Intel Xeon).", "search of the dopant's sites with the learned potential PET-MAD (230 atoms): 1,052 s on 16 vCPUs (AMD EPYC).", "r²SCAN single point in our DFT code, 22 runs (2 to 231 atoms): 3 to 922 s each on 16 vCPUs (AMD EPYC).", "r²SCAN relaxation in our DFT code, 8 runs (231 to 461 atoms): 518 to 953 s each on 32 vCPUs (AMD EPYC, Intel Xeon).", "r²SCAN single point in our DFT code, 5 runs (231 to 461 atoms): 426 to 746 s each on 32 vCPUs (AMD EPYC).", "HSE06 single point in our DFT code, 5 runs (230 to 231 atoms): 426 to 762 s each on 60 vCPUs (AMD EPYC, Intel Xeon).", "HSE06 single point in our DFT code, 5 runs (230 to 231 atoms): 216 to 371 s each on 32 vCPUs (AMD EPYC).", "r²SCAN band edges of a bulk crystal in our DFT code, 2 runs (2 atoms): 5 s each on 16 vCPUs (AMD EPYC).", "HSE06 band edges of a bulk crystal in our DFT code (2 atoms): 7 s on 16 vCPUs (AMD EPYC)."]}